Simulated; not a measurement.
{"material": "amorphous La₉₃Ti₇ oxide", "family": "amorphous high-κ oxides", "design": {"base": "La", "second": "Ti", "second_percent": 7, "third": null, "third_percent": 0, "fourth": null, "fourth_percent": 0, "nitrogen": 0}, "nominal_atomic_percent": {"La": 36.69, "O": 60.55, "Ti": 2.76}, "method": "One cell of this glass, which learned potentials quenched from the melt and DFT then relaxed. One cell's values scatter about the glass's. Springs kept the hot anions from pairing. So fast a quench leaves more disorder than a real glass has, and the composition may really crystallise or unmix. VASP then calculated the cells in r²SCAN+rVV10 at one k-point, without spin. A cell counts as relaxed if no force is over 0.15 eV/Å. A learned potential proposes how the ions follow a strain or a field, and directions in which it slides are pinned. That can leave one cell's modulus a fifth too high. The moduli are Voigt's averages, an upper bound. Neighbours are counted within 1.32 times the cation's usual distance to its three nearest anions, and their means are over the cations. The mean bond length averages each kind of bond's median. The formation energy is from the elements' crystals and molecules, whose runs had their own cutoff and k-meshes, with no correction. The electrons' responses are plain r²SCAN's. The spectrum is of independent electrons on a finer mesh, with the empty bands raised by HSE06's shift. Tauc's line is fitted where α is 30,000 to 200,000 per cm, and no gap is given where it ends well below the cells' lowest transitions. The index is at 633 nm, from ε∞ in a finite field, with that spectrum's dispersion.", "check_against_measurements": {"summary": "Against measurements on dense films and bulk glasses of oxides and oxynitrides, this method's mean error, and its root-mean-square error in a change, were: density 1% low and 5% (45 cases); Young's modulus 18% low and 21% (29 cases); index 1% high and 3% (34 cases); dielectric constant κ 3% low and 37% (76 cases); Tauc gap 13% low and 23% (31 cases, and 1 with no value). Over amorphous materials of all sorts, they were 1% high and 2% for 50 bond lengths, and 1% high and 13% for 53 coordination numbers. No formation energy or thermal conductivity was compared.", "properties": {"density": {"bar": "met", "least_change_taken_as_resolved": "12%"}, "Young's modulus": {"bar": "missed, with an error in a change of 21% (23% among films), against a bar of 11% and 64% for predicting no change", "least_change_taken_as_resolved": "26%"}, "refractive index": {"bar": "missed, with an error in a change of 4.1% among films, against a bar of 3.5% and 19% for predicting no change", "least_change_taken_as_resolved": "7%"}, "dielectric constant κ": {"bar": "missed, with an error in a change of 37% (45% among films), against a bar of 15% and 90% for predicting no change", "least_change_taken_as_resolved": "57%"}, "Tauc gap": {"bar": "missed, with an error in a change of 23%, against a bar of 9% and 39% for predicting no change", "least_change_taken_as_resolved": "26%"}, "mean bond length": {"bar": "missed, with an error in a change of 2.7% among films, against a bar of 2% and 22% for predicting no change", "least_change_taken_as_resolved": "4%"}, "mean coordination number": {"bar": "missed, with an error in a change of 13% (15% among films), against a bar of 10% and 69% for predicting no change", "least_change_taken_as_resolved": "17%"}}}, "known_limit": "In the comparison with measurements, five of nine films with much La or Zr had a calculated κ of 1.6 to 1.8 times the measured one, though two of LaLuO₃ had a third too little. So a rise in κ that comes from adding either may not be real.", "atoms_in_the_cell": {"La": 38, "O": 61, "Ti": 2}, "density_g_per_cm3": 6.029, "youngs_modulus_gpa": 78.973, "mean_coordination": 6.175, "mean_bond_length_angstrom": 2.419, "formation_energy_ev_per_atom": -3.652, "static_dielectric_constant": 23.049, "refractive_index": 2.072, "tauc_gap_ev": 4.968, "bulk_modulus_gpa": 86.984, "shear_modulus_gpa": 29.278, "electronic_dielectric_constant": 4.153, "hse06_gap_between_levels_at_gamma_ev": 4.683, "failures": [], "structure_from_the_learned_potential": {"cubic_cell_side_angstrom": 12.061, "positions_angstrom": {"La": [[0.185, 7.654, 8.617], [9.085, 9.76, 8.288], [6.186, 6.692, 6.656], [1.97, 5.053, 0.448], [11.723, 10.682, 5.819], [10.992, 3.79, 3.354], [11.261, 10.484, 11.514], [10.923, 4.214, 7.138], [10.837, 6.75, 11.838], [7.758, 3.047, 9.0], [10.104, 7.312, 5.468], [7.761, 5.635, 3.142], [2.013, 5.545, 5.869], [4.929, 2.568, 11.401], [10.607, 12.042, 2.66], [11.002, 0.831, 8.652], [8.557, 6.377, 9.23], [2.208, 11.525, 9.448], [10.381, 3.374, 11.936], [7.745, 11.942, 11.075], [5.379, 9.272, 9.922], [1.376, 1.439, 0.471], [0.74, 7.599, 2.848], [7.504, 9.731, 4.677], [2.196, 8.683, 11.863], [5.001, 3.395, 6.449], [5.471, 0.253, 7.85], [4.263, 3.986, 3.005], [4.632, 7.735, 3.18], [8.577, 1.094, 5.698], [1.962, 3.232, 9.354], [7.995, 8.811, 1.274], [3.484, 6.325, 9.201], [1.923, 10.965, 3.286], [1.655, 1.794, 6.002], [6.054, 5.971, 11.807], [4.931, 10.952, 1.145], [7.59, 2.315, 1.881]], "O": [[9.301, 1.878, 3.603], [9.571, 2.368, 7.476], [1.024, 9.615, 10.066], [1.104, 6.709, 10.835], [9.714, 11.3, 9.949], [6.195, 9.672, 2.7], [0.252, 6.708, 4.853], [9.34, 10.853, 0.914], [10.304, 8.191, 9.96], [0.309, 3.73, 5.335], [5.965, 7.194, 9.043], [3.658, 10.433, 11.19], [6.056, 4.06, 1.417], [5.726, 5.68, 4.404], [11.038, 8.933, 7.074], [2.969, 1.424, 10.711], [6.47, 11.743, 5.356], [6.309, 7.023, 1.808], [9.818, 11.596, 7.078], [6.237, 1.313, 9.81], [8.607, 7.826, 3.482], [2.934, 6.059, 2.622], [9.122, 4.19, 1.759], [0.811, 11.948, 7.513], [11.906, 5.551, 1.583], [3.516, 4.564, 10.694], [5.896, 2.25, 3.955], [8.316, 6.95, 11.758], [2.498, 7.89, 7.428], [9.331, 11.071, 4.414], [10.337, 6.382, 7.659], [7.425, 4.979, 7.634], [2.255, 10.068, 5.51], [0.306, 0.38, 10.602], [3.984, 10.304, 8.016], [3.144, 3.609, 5.056], [12.057, 9.61, 3.695], [6.454, 4.211, 10.481], [8.679, 1.931, 11.743], [3.045, 3.089, 1.247], [0.669, 3.438, 11.395], [4.112, 7.478, 11.227], [4.097, 12.054, 3.077], [6.102, 0.83, 0.71], [4.067, 0.928, 5.754], [11.424, 2.109, 1.62], [9.708, 4.545, 9.925], [8.032, 8.299, 6.547], [6.58, 9.939, 11.831], [3.552, 2.299, 7.899], [1.257, 5.361, 8.03], [4.184, 5.454, 7.178], [11.828, 8.447, 0.758], [9.566, 5.127, 4.731], [0.352, 2.568, 7.903], [6.943, 10.702, 8.897], [2.898, 9.076, 2.131], [0.449, 0.482, 4.376], [6.767, 1.948, 7.052], [4.795, 8.538, 5.567], [0.597, 11.436, 1.335]], "Ti": [[5.165, 0.634, 4.424], [3.393, 9.237, 6.589]]}}, "structure_relaxed_by_dft": {"cubic_cell_side_angstrom": 12.048, "positions_angstrom": {"La": [[0.2, 7.648, 8.606], [9.082, 9.746, 8.283], [6.18, 6.687, 6.654], [1.972, 5.053, 0.444], [11.731, 10.673, 5.82], [10.976, 3.779, 3.357], [11.249, 10.464, 11.486], [10.897, 4.215, 7.156], [10.832, 6.737, 11.81], [7.749, 3.032, 9.004], [10.094, 7.311, 5.458], [7.75, 5.616, 3.14], [2.009, 5.531, 5.86], [4.934, 2.56, 11.394], [10.599, 12.008, 2.658], [10.987, 0.828, 8.637], [8.542, 6.375, 9.215], [2.213, 11.512, 9.452], [10.355, 3.39, 11.907], [7.735, 11.915, 11.063], [5.374, 9.262, 9.901], [1.36, 1.453, 0.473], [0.724, 7.587, 2.835], [7.476, 9.72, 4.692], [2.202, 8.668, 11.846], [5.019, 3.398, 6.412], [5.447, 0.273, 7.848], [4.255, 3.982, 3.001], [4.62, 7.717, 3.189], [8.556, 1.09, 5.688], [1.966, 3.198, 9.346], [8.001, 8.803, 1.283], [3.488, 6.292, 9.185], [1.919, 10.951, 3.276], [1.643, 1.798, 5.982], [6.054, 5.986, 11.788], [4.926, 10.924, 1.139], [7.591, 2.307, 1.868]], "O": [[9.281, 1.887, 3.613], [9.557, 2.352, 7.466], [1.036, 9.598, 10.045], [1.114, 6.71, 10.83], [9.707, 11.288, 9.941], [6.193, 9.666, 2.703], [0.267, 6.719, 4.858], [9.327, 10.843, 0.908], [10.309, 8.213, 9.966], [0.293, 3.718, 5.33], [6.001, 7.197, 9.037], [3.654, 10.403, 11.178], [6.039, 4.03, 1.42], [5.716, 5.67, 4.406], [11.035, 8.932, 7.071], [2.99, 1.395, 10.732], [6.435, 11.731, 5.35], [6.293, 7.009, 1.813], [9.803, 11.569, 7.065], [6.212, 1.307, 9.812], [8.584, 7.817, 3.495], [2.926, 6.066, 2.641], [9.104, 4.189, 1.752], [0.819, 11.946, 7.506], [11.898, 5.544, 1.583], [3.504, 4.539, 10.683], [5.903, 2.254, 3.966], [8.31, 6.941, 11.74], [2.507, 7.888, 7.436], [9.287, 11.065, 4.398], [10.337, 6.393, 7.654], [7.426, 4.975, 7.625], [2.252, 10.067, 5.504], [0.31, 0.394, 10.575], [3.989, 10.302, 8.005], [3.133, 3.611, 5.041], [12.033, 9.606, 3.691], [6.451, 4.221, 10.473], [8.658, 1.95, 11.672], [3.013, 3.094, 1.263], [0.66, 3.455, 11.372], [4.109, 7.46, 11.214], [4.077, 0.006, 3.05], [6.124, 0.807, 0.729], [4.033, 0.953, 5.724], [11.385, 2.101, 1.604], [9.697, 4.513, 9.861], [8.03, 8.279, 6.548], [6.571, 9.904, 11.816], [3.595, 2.29, 7.912], [1.282, 5.352, 8.037], [4.189, 5.453, 7.158], [11.79, 8.428, 0.763], [9.546, 5.132, 4.714], [0.35, 2.57, 7.896], [6.937, 10.693, 8.896], [2.9, 9.074, 2.133], [0.455, 0.481, 4.362], [6.759, 1.958, 7.06], [4.772, 8.506, 5.574], [0.617, 11.412, 1.316]], "Ti": [[5.144, 0.637, 4.404], [3.386, 9.235, 6.589]]}}, "run_times": ["melt and quench on the learned potential PET-MAD-S 1.6 (with VASP's single points, to correct its pressure), 6 runs (99 to 101 atoms): 8,314 to 14,111 s each on 4 vCPUs (AMD EPYC).", "r²SCAN+rVV10 relaxation in VASP, 6 runs (99 to 101 atoms): 585 to 9,013 s each on 16 vCPUs (AMD EPYC, Intel Xeon).", "r²SCAN response to a field in VASP, 4 runs (99 to 101 atoms): 2,275 to 4,674 s each on 16 vCPUs (AMD EPYC, Intel Xeon).", "r²SCAN+rVV10 force constants in VASP, 4 runs (99 to 101 atoms): 1,679 to 2,341 s each on 16 vCPUs (AMD EPYC).", "r²SCAN+rVV10 elastic constants in VASP, 6 runs (99 to 101 atoms): 2,365 to 4,185 s each on 16 vCPUs (AMD EPYC).", "HSE06 levels in VASP, 4 runs (99 to 101 atoms): 507 to 935 s each on 16 vCPUs (AMD EPYC).", "r²SCAN optical spectrum in VASP, 4 runs (99 to 101 atoms): 2,121 to 4,145 s each on 16 vCPUs (AMD EPYC, Intel Xeon)."]}